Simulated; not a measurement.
{"formula": "In2GaPuBr6", "space_group": "R3", "property": "effective masses", "method": {"name": "r²SCAN+rVV10 without spin–orbit coupling or phonons, as the bare bands' conductivity masses, averaged over each edge's carriers at 300 K", "program": "The DFT code and BoltzTraP2 26.3.1"}, "notes": ["A carrier's mass is the harmonic mean over directions.", "The distance to the next band is the least at one k-point, among the states within 0.1 eV of the edge.", "The masses are averaged over magnetic domains.", "A density-of-states mass is that of one band with both spins which would hold as many carriers.", "The moments are held in their order, which a real crystal may have lost at 300 K. Another order, even of nearly the same energy, can halve or double a heavy mass.", "Values are capped at 50 mₑ. A heavier mass is only rough, and the interpolation's noise can make it far too light.", "In reality an actinide's 5f bands are much changed by spin–orbit coupling and by correlation, which are left out, so the figures for any edge that is made of them are only a rough guide.", "Coordinates of k are in the reciprocal axes of the conventional cell.", "The remaining notes are on the crystal's structure and ground state.", "A partly filled 5f shell has several states in r²SCAN, and a calculation can end in one that is up to 0.1 eV per atom above the lowest, with another gap and another ranking of the magnetic orders.", "r²SCAN puts the filled 5f levels of plutonium too high and the empty ones too low, so the real gap may be much wider than r²SCAN's, as it was by 1.5 to 2 eV in our tests of three dioxides.", "With spin–orbit coupling a gap in r²SCAN+rVV10 is usually too narrow, so it needn't be nearer the real one than the gap without.", "r²SCAN+rVV10 can choose the wrong magnetic order, or give one to a crystal that really has none."], "caution": "Some of these results are doubtful; see the notes after them.", "structure": {"cell": {"a": 8.164, "c": 18.189}, "sites": [["In", "3a", 0, 0, 0], ["In", "3a", 0, 0, 0.4824], ["Ga", "3a", 0, 0, 0.2263], ["Pu", "3a", 0, 0, 0.7142], ["Br", "9b", -0.003, 0.4028, 0.4575], ["Br", "9b", 0.074, 0.6911, 0.281]], "relaxed_in": "r²SCAN+rVV10", "starting_structure": "a calculated one from the Alexandria database"}, "values": {"electron_mass_mₑ": 24, "electron_masses_by_direction_mₑ": {"in the ab plane": 26, "along c": 22}, "electron_density_of_states_mass_mₑ": 12, "effective_density_of_conduction_states_at_300_K_per_cm3": 9.8e+20, "conduction_bottom_at": "zone-boundary point k = (0, 0.5, 1)", "distance_to_the_next_conduction_band_of_its_spin_eV": 0.0, "distance_to_the_conduction_bottom_of_the_other_spin_eV": 1.47, "hole_mass_mₑ": "over 50", "hole_masses_by_direction_mₑ": {"in the ab plane": "over 50", "along c": "over 50"}, "hole_density_of_states_mass_mₑ": 16, "effective_density_of_valence_states_at_300_K_per_cm3": 1.6e+21, "valence_top_at": "Γ", "distance_to_the_next_valence_band_of_its_spin_eV": 0.08, "distance_to_the_valence_top_of_the_other_spin_eV": 0.5}, "ground_state": {"method": "r²SCAN+rVV10", "program": "dft", "energy_above_hull_meV_per_atom": 86, "magnetic_order": "ferromagnetic", "kind_of_order_is_decided_in_this_method": false}, "notes_on_the_results": {"notes": ["Holes, whose edge lies at Γ: 320 mₑ in the ab plane and 590 along c, with a harmonic mean of 370. Their density-of-states mass, that of one band with both spins which would hold as many carriers as all their valleys do, is 16.0 mₑ. At the edge's own wavevector, the next band of its spin lies 0.20 eV lower. Among the states within 0.1 eV of the edge, that vertical distance falls to about 0.08 eV. The other spin's edge lies about 0.50 eV lower.", "HSE06 puts the valence top at zone-boundary point k = (0, 0, 1.5), so the holes' masses may differ from these.", "The gap of these bands, 1.05 eV, is well under HSE06's, 2.63, so their edges may be other states than the real ones, or have other shapes.", "The remaining notes are on the crystal's structure and ground state.", "The ground state's moments on plutonium are the spins alone, without the orbital moments that spin–orbit coupling brings. The real moments on plutonium, and their order, may be quite different, or they may vanish.", "The magnetic order is undecided, since the lowest states are too close to rank with confidence.", "A distortion to a lower symmetry strains the crystal by up to 0.9% and shifts atoms by up to 0.07 Å, which is averaged out in the structure that is given."], "on_the_method": {"known_error": "We have no test on magnets or on bands as narrow as its electrons' and holes', whose masses depend strongly on the functional, and whose real carriers often hop as small polarons."}}, "run_times": {"this_property": ["r²SCAN+rVV10 single point with band energies, 5 runs (10 atoms, 5×5×5 k-mesh, spin-polarised): from 6.7 min (bands at 320 k-points) to 11 min (bands at 277 k-points) on 16 vCPUs (Intel Xeon), summing to 44 min.", "BoltzTraP2, band interpolation and Boltzmann transport (10 atoms, 6 bands, 320 irreducible k-points): 5 s on 4 vCPUs (Intel Xeon).", "Together these used 12 vCPU-hours."]}}